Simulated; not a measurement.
{"formula": "Sc2Se3", "space_group": "P-3m1", "property": "refractive index and optical absorption", "method": {"name": "r²SCAN+rVV10 by independent particles, moved to HSE06's gap, without excitons, local fields, phonons or spin–orbit coupling", "program": "dft", "known_error": "In our tests on 54 crystals with direct gaps over 1.2 eV, it missed the refractive index measured below the gap by 3% on average, while Abbe numbers were about a quarter too high, and absorption near the edge was often only half the measured."}, "notes": ["Local fields would lower the index and the absorption most for light polarised perpendicular to its layers. In our tests on four layered semiconductors, that index less the one within the layers was 0.2 to 0.6 too high, so a large birefringence may be half the real one, and a small one many times too small or of the wrong sign.", "The onsets share the error of HSE06's gap. In our tests on 150 semiconductors to which it gave 1 to 4 eV, HSE06 missed the measured gap by 0.3 eV on average, and was up to about 1 eV too narrow in ionic ones.", "Coordinates of k are in the reciprocal axes of the conventional cell.", "The remaining notes are on the crystal's structure and ground state.", "The gap in r²SCAN+rVV10 is typically 20 to 30% too narrow, by our tests."], "caution": "Some of these results are doubtful; see the notes after them.", "values": {"refractive_index_at_long_wavelengths": 2.73, "electronic_permittivity": 7.47, "refractive_index_at_589_nm": 3.04, "refractive_index_at_589_nm_by_polarisation": {"across c": 3.16, "along c": 2.79}, "birefringence_at_long_wavelengths": 0.25, "birefringence_at_589_nm": 0.368, "abbe_number": null, "onset_of_direct_absorption_at_1_per_μm_eV": 2.81, "onset_above_band_gap_eV": 0.86, "onset_of_direct_absorption_at_10_per_μm_eV": 2.94, "direct_absorption_at_589_nm_per_μm": 0, "efficiency_of_an_ideal_solar_cell_0.5_μm_thick_by_direct_absorption_percent": 4.5}, "structure": {"cell": {"a": 3.86, "c": 9.491}, "sites": [["Sc", "2d", "1/3", "2/3", 0.1869], ["Se", "1a", 0, 0, 0], ["Se", "2d", "1/3", "2/3", 0.6725]], "relaxed_in": "r²SCAN+rVV10", "starting_structure": "a calculated one from the Alexandria database"}, "ground_state": {"method": "r²SCAN+rVV10", "program": "dft", "energy_above_hull_meV_per_atom": 73, "magnetic_order": "none"}, "notes_on_the_results": {"notes": ["Every transition is moved up by 0.63 eV, which makes the least direct gap 2.79 eV, as in HSE06. The band gap in HSE06 is 1.95 eV, and without phonons nothing is absorbed between the two.", "The transition across r²SCAN+rVV10's least direct gap, at a point near k = (0.1, 0, 0), is weak: its Kane energy 2|p|²/m is 0.16 eV, as a mean over polarisations (0.19 across c and 0.09 along c). The first transition at that point whose mean Kane energy is 1 eV or more lies 0.31 eV higher.", "The polarisations' onsets lie close together: their spread, from where one reaches 1 per μm to where all do, is 0.04 eV.", "Up to 10 eV, the mean ε₂, smoothed by 0.1 eV, has 5 peaks, of which the lowest in energy and the most prominent are 12 at 3.5 eV, 11 at 4.3 eV, 11 at 4.9 eV and 6.0 at 6.8 eV.", "The mean index rises by 0.3435 from 656 to 486 nm, for an Abbe number of 6.0, which doesn't count, since with phonons the crystal would absorb some of that light across its indirect gap.", "Sunlight (AM1.5G) offers 15.8 mA/cm² above the band gap of 1.95 eV, of which a film 500 nm thick on a mirror, with no reflection at its front, absorbs 3.0 by direct transitions. With only the radiative loss of a perfect absorber with that gap, a film's efficiency would be 4.5%. With so indirect a gap a real film also absorbs with a phonon's help, as silicon does, and could be far more efficient.", "Spin–orbit coupling, which is left out, narrows the band gap by 0.05 eV, and may move the onsets by as much.", "The remaining notes are on the crystal's structure and ground state.", "The crystal lies 73 meV per atom above another structure of this formula, one from the Materials Project in space group Fddd."]}, "run_times": {"this_property": ["HSE06 single point with band energies (5 atoms, 144 k-points, bands at 4 k-points): 21 s on 16 vCPUs (AMD EPYC).", "r²SCAN+rVV10 single point with independent-particle optics (5 atoms, 144 k-points, 69 bands, k·p interpolation between the k-points): 29 s on 4 vCPUs (AMD EPYC).", "r²SCAN+rVV10 single point with independent-particle optics (5 atoms, 144 k-points, 1 k-point for the optics, 20 empty bands): 11 s on 4 vCPUs (AMD EPYC).", "Together these used 8.3 vCPU-minutes."]}}